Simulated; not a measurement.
{"formula": "AcNbON2", "space_group": "P4mm", "property": "spin–orbit splittings at the band edges", "method": {"name": "r²SCAN with spin–orbit coupling", "program": "dft", "known_error": "In our tests on 11 semiconductors with no atom heavier than tellurium, r²SCAN's split-off energies were typically 5% under the measured ones (in Carrier and Wei, arXiv:cond-mat/0403409), while its gaps are usually too narrow, and its spin splittings have had only one test against measurement (Sakano et al., arXiv:1205.3005)."}, "notes": ["The bands, and so the gap, were made self-consistent with spin–orbit coupling, with no atom moved."], "caution": "Some of these results are doubtful; see the notes after them.", "structure": {"cell": {"a": 4.1, "c": 4.166}, "sites": [["Ac", "1a", 0, 0, 0], ["Nb", "1b", 0.5, 0.5, 0.4677], ["O", "1b", 0.5, 0.5, 0.9291], ["N", "2c", 0.5, 0, 0.4072]], "relaxed_in": "r²SCAN", "starting_structure": "a calculated one from the Alexandria database"}, "values": {"r²SCAN_gap_without_the_coupling_eV": 0.26, "r²SCAN_gap_with_the_coupling_eV": 0.26, "valence_top_at": "A", "conduction_bottom_at": "Γ", "valence_spin_splitting_meV": 0, "valence_spin_splitting_coefficient_α_eV_Å": "under 0.05", "conduction_spin_splitting_meV": 0, "conduction_spin_splitting_coefficient_α_eV_Å": 0.11}, "ground_state": {"method": "r²SCAN", "program": "dft", "energy_above_hull_meV_per_atom": 0, "magnetic_order": "none"}, "notes_on_the_results": {"notes": ["r²SCAN's gap with the coupling, 0.26 eV, is well under HSE06's with spin–orbit coupling, 0.69, which can make the spin splittings many times too large.", "Without the coupling, neither edge is a threefold level that lies clear of the other bands, so no split-off energy is given.", "Spins at the valence edge: the band's two branches lie within 1 meV of each other. Near A they have no splitting that is linear in k, or one with a coefficient under 0.05 eV Å. The fit gives about 0.045, which is too small to be resolved here.", "Spins at the conduction edge: the band's two branches lie within 1 meV of each other. Near Γ they part by 2αk, with a linear coefficient α of 0.11 eV Å across [0 0 1] and next to nothing along it. The spins circle round the point at right angles to k, in Rashba's pattern. Their component along any one axis makes up at most 50% of their squared length, with each direction of k weighted by its splitting squared. Rashba's pattern makes up 100% of the spins' squared length, with the same weights.", "The remaining notes are on the crystal's structure and ground state.", "In r²SCAN, a gap as narrow as this crystal's is often half the real one, or less."]}, "run_times": {"this_property": ["r²SCAN+SOC single point with band energies (5 atoms, 200 k-points, with a search for the band edges over many further k-points): 12 s on 16 vCPUs (AMD EPYC)."]}}